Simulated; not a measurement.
{"formula": "Y2Ni2Ir5", "space_group": "R-3m", "property": "optical response and colour of a metal", "method": {"name": "r²SCAN", "program": "dft", "known_error": "In our tests on 21 metals, its reflectance near 633 nm missed the measured one by 4 percentage points in the median, but by 19 to 28 in copper, TiN and AuAl₂, and in an earlier test by 38 in VN."}, "notes": ["The spectrum is that of independent particles, without local fields or spin–orbit coupling. The free electrons' damping isn't calculated, but taken as 0.1 eV. The transitions between bands are smeared by 0.1 eV, and their lifetimes, which would smooth peaks and dips, are left out.", "A reflectance is a flat surface's at normal incidence, and the colour is that of its mirror reflection in daylight. They and ε are means over polarisations. The film is free-standing and has that mean ε, and the sunlight is AM1.5G. The sphere is far smaller than the wavelength, and a value for a range is a mean over photon energy.", "The lowest plasmon is taken as the first energy at which ε₁ rises through zero with an ε₂ under 2, or under 5 if that zero is sharp. The strongest peak of energy loss can lie far higher. Over 8 eV ε₁ often grazes zero, so the plasmon can be many eV wide, and another zero could have counted. Its energy hasn't been tested against measurement."], "values": {"unscreened_plasma_energy_of_free_electrons_eV": 3.01, "least_unscreened_plasma_energy_over_polarisations_eV": 2.35, "polarisation_of_plasmon_and_onset": "across c", "lowest_plasmon_eV": 14.75, "interband_onset_eV": null, "reflectance_percent": {"450 nm": 62, "550 nm": 63, "633 nm": 66, "650 nm": 66}, "permittivity_at_633_nm": {"ε1": -8.7, "ε2": 30}, "interband_ε2": {"0.5 eV": 97, "0.75 eV": 69, "1 eV": 64, "1.25 eV": 49, "1.5 eV": 43, "2 eV": 29, "3 eV": 17, "5 eV": 5.6}, "plasmonic_quality_−ε1/ε2_at_633_nm": 0.29, "colour_CIELAB": {"L*": 84, "a*": 1, "b*": 1, "C*": 2}, "sunlight_absorbed_by_an_opaque_piece_percent": 33, "daylight_through_a_10_nm_film_percent": 16, "width_of_hyperbolic_range_eV": 0.0, "absorption_of_a_small_sphere_in_water_um2_per_um3": {"400 to 700 nm": 12, "700 to 1350 nm": 3.2}, "mean_interband_ε2_from_800_to_2500_nm": 61}, "structure": {"cell": {"a": 5.237, "c": 37.224}, "sites": [["Y", "6c", 0, 0, 0.3523], ["Y", "6c", 0, 0, 0.4498], ["Ni", "6c", 0, 0, 0.1125], ["Ni", "6c", 0, 0, 0.2205], ["Ir", "3a", 0, 0, 0], ["Ir", "9d", 0.5, 0, 0.5], ["Ir", "18h", 0.1655, 0.8345, 0.7257]], "relaxed_in": "r²SCAN", "starting_structure": "a guess, made by putting other elements into another crystal's structure, and relaxing or resizing it with learned potentials"}, "ground_state": {"method": "r²SCAN", "program": "dft", "energy_above_hull_meV_per_atom": 0, "magnetic_order": "none"}, "notes_on_the_results": {"notes": ["The free electrons' plasma energy is 3.01 eV (3.3 across c and 2.3 along c). The plasmon is given for light polarised across c, where the crystal conducts best. That polarisation's ε₁ first rises through zero at 10.22 eV, but with an ε₂ of 2.5 that is too damped to count as a plasmon. With such a loss a zero counts only if its width is under a fifth of its energy, and this one's width is 4.27 eV. The lowest zero that is sharp, or has little loss, is the plasmon at 14.75 eV.", "For light polarised across c, the ε₂ of the transitions between bands is already over 1 at 0.3 eV, the lowest energy that is looked at, so no onset is given. A clear window, in which it stays under 1 just above the plasmon, is looked for only where the plasmon lies under 5 eV.", "At 633 nm, depending on the polarisation, it reflects 63% across c and 71% along c, a contrast of 8 points.", "The absorption of a small sphere of it in water has no strong, clear peak between 0.5 and 5 eV, but rises to 92 μm² per μm³ by 5 eV. The sphere's plasmon needs ε₁ near −3.5 and a small ε₂.", "From 0.73 eV to 0.95 eV, ε₁ is negative for one polarisation and positive for another. But to count as hyperbolic it has to be larger in size than ε₂ in both, and no such range is 0.05 eV wide. Within that stretch it comes nearest at 0.77 eV, where ε is −3.0 + 69i across c and 3.6 + 73i along c."]}, "run_times": {"this_property": ["r²SCAN single point with independent-particle optics (18 atoms, 338 k-points, 169-point k-mesh for the optics, 323 bands, k·p interpolation between the k-points): 96 s on 16 vCPUs (Intel Xeon)."]}}